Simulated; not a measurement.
{"formula": "TaV2B4", "space_group": "Immm", "property": "relaxed structure and formation energy", "method": {"name": "r²SCAN", "program": "dft", "known_error": "On alloys and other crystals with few anions or none in our tests, it missed measured formation enthalpies by 0.05 eV per atom and volumes by 1.5% on average. Its competing phases and elements may have used one too. Put on one zero, their energies agreed within 0.13 meV per atom in nine of ten, but about one magnetic run in fifty ended in another state."}, "notes": ["A learned potential took the relaxation's first steps, and DFT finished it. No distortion of lower symmetry was looked for, except any that an order of spins or orbitals brings, so the crystal may be unstable against one.", "The values with spin–orbit coupling rest on a further run, with no atom moved. All the others leave it out.", "The hull is built from a list of measured and predicted phases of these elements, in the same method. Most of those were relaxed by a learned potential and then loosely by DFT, which in a few left the potential's cell as it was.", "In our tests the cohesive energies of 22 transition metals missed by 0.4 eV per atom on average, and a compound carries its elements' errors in proportion.", "The states at the Fermi level are averaged over about 0.1 eV.", "A label such as B1 counts that element's sites, in the structure's order.", "The formation energy is relative to bcc Ta, bcc V and α-rhombohedral B.", "Our list of phases has no other structure of this formula, so none was compared."], "values": {"formation_energy_eV_per_atom": -0.853, "energy_above_hull_meV_per_atom": 10, "cohesive_energy_eV_per_atom": 6.86, "band_gap_eV": 0.0, "states_at_fermi_level_per_eV_per_atom": 0.37, "unenhanced_sommerfeld_coefficient_mJ_per_K2_per_mol_of_atoms": 0.87, "density_g_per_cm3": 8.52, "volume_Å3_per_atom": 9.08, "magnetic_order": "none", "formation_energy_with_spin_orbit_eV_per_atom": -0.851, "band_gap_with_spin_orbit_eV": 0.0, "states_at_fermi_level_with_spin_orbit_per_eV_per_atom": 0.37, "dimensions_of_bonding": 3, "is_polar": false, "nearest_neighbours_Å": {"B–B": 1.79, "V–B": 2.23, "Ta–B": 2.37}, "neighbours": {"Ta": "12 B (8 at 2.37 and 4 at 2.45 Å), 4 V at 2.93 Å and 4 Ta (2 at 3.03 and 2 at 3.14 Å)", "V": "7 B (2 at 2.23, 4 at 2.27 and 1 at 2.29 Å), 8 V (4 at 2.74, 2 at 3.03 and 2 at 3.14 Å) and 2 Ta at 2.93 Å", "B1": "3 B (2 at 1.79 and 1 at 1.85 Å), 2 V at 2.23 Å and 4 Ta at 2.37 Å", "B2": "2 B at 1.79 Å (116° apart), 5 V (4 at 2.27 and 1 at 2.29 Å) and 2 Ta at 2.45 Å"}, "lowest_mixture_of_other_formulas": [{"formula": "V3B4", "space_group": "P-4m2", "share_of_atoms": 0.667, "formation_energy_eV_per_atom": -0.882, "structure_is_from": "our own calculations"}, {"formula": "Ta3B4", "space_group": "Immm", "share_of_atoms": 0.333, "formation_energy_eV_per_atom": -0.827, "structure_is_from": "the Materials Project"}], "energy_above_that_mixture_meV_per_atom": 10}, "structure": {"cell": {"a": 3.029, "b": 3.144, "c": 13.351}, "sites": [["Ta", "2a", 0, 0, 0], ["V", "4j", 0.5, 0, 0.1882], ["B", "4i", 0, 0, 0.4308], ["B", "4j", 0.5, 0, 0.3594]], "relaxed_in": "r²SCAN", "before_relaxation": {"source": "a calculated one from the Alexandria database", "space_group": "Immm", "cell": {"a": 3.038, "b": 3.161, "c": 13.421}, "sites": [["Ta", "2a", 0, 0, 0], ["V", "4j", 0.5, 0, 0.1883], ["B", "4i", 0, 0, 0.4307], ["B", "4j", 0.5, 0, 0.3598]]}}, "notes_on_the_results": {"notes": ["The relaxed crystal is itself among the listed phases, one built by analogy with a form of TaMn₂B₄.", "No lower state came from starting with parallel or opposed spins."]}, "run_times": {"relaxation_and_ground_state": ["The learned potential PET-OMat, first guess at the structure, which DFT may not use (7 atoms): 9 s on 4 vCPUs (AMD EPYC).", "r²SCAN single point, 9 runs: from 6 s (7 atoms, 512 k-points, light settings) to 17 s (14 atoms, 256 k-points, spin-polarised, light settings) on 4 vCPUs (AMD EPYC), summing to 93 s.", "r²SCAN single point, 3 runs (14 atoms, spin-polarised, light settings): from 8 s to 10 s (both of those: 288 k-points) on 16 vCPUs (AMD EPYC), summing to 28 s.", "r²SCAN relaxation (7 atoms, 576 k-points, 6 steps): 15 s on 4 vCPUs (AMD EPYC).", "r²SCAN relaxation (7 atoms, 1,600 k-points, 4 steps): 11 s on 16 vCPUs (AMD EPYC).", "r²SCAN single point with band energies (7 atoms, 675 k-points, bands at 571 k-points): 8 s on 16 vCPUs (AMD EPYC).", "r²SCAN single point with density of states (7 atoms, 405 k-points, 3,240-point k-mesh for the density of states): 9 s on 4 vCPUs (AMD EPYC).", "r²SCAN+SOC single point with density of states (7 atoms, 405 k-points, 3,240-point k-mesh for the density of states): 19 s on 16 vCPUs (AMD EPYC).", "Together these used 26 vCPU-minutes."]}}